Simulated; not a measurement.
{"formula": "PbS", "space_group": "Fm-3m", "property": "a dopant's or impurity's charge states, levels and formation energy", "of": {"defect": "Sb on Pb's site"}, "series": ["Guests on Pb's site in PbS (Fm-3m)", "Sb on Pb's site in different crystals"], "results": {"r²SCAN+rVV10": {"method": {"name": "r²SCAN+rVV10 supercell at one k-point, searched from several starting structures in PBEsol, corrected for its size, and set against HSE06's band edges, with the energies of the states that are stable or nearly so from a larger supercell of 128 atoms at four k-points", "program": "VASP 6.6.1 for the supercells and the alignment of the band edges, and our DFT code for the host's permittivities, gap in HSE06 and competing phases, with our own scripts for the search, the relaxations and the size correction", "known_error": "As it's run here, 16 levels of single donors were 0.12 eV from measured ones on average, or 39% of their mean depth. It gave no value for 4 more, which may be the harder ones. For impurities of all sorts it missed our pass mark in Ge, since it lacked over a fifth of the levels and it often mistook the change from one guest to another: 29 levels were 24% of the gap off on average, and mostly too high. The tests of the method as it's run here weren't blind: the calculation, and our rules for which values count, were refined after results on those cases had been seen, though nothing was fitted to them. With earlier builds and no larger supercell, a blind test missed our pass mark on 20 donors, whose depths were 0.15 eV from measured ones on average (75% of the mean depth). Formation energies were checked only for 8 interstitial 3d metals in Si, and were 0.43 eV (16%) from measured ones on average, and mostly too low.", "formation_energies": "They are VASP's, all lowered by 0.01 eV, which is our DFT code's difference from it on single points at a charge of +1, each with its own elements. That is because VASP's PAW files here are lighter."}, "values": {"host_band_gap_in_HSE06_eV": 0.8, "stable_charges": [1, 0], "further_charges_may_be_stable": true, "transition_levels": [{"charges": "+1/0", "rests_on": "a hydrogen-like model with r²SCAN's band mass", "above_valence_band_eV": 0.8, "below_conduction_band_eV": 0.0, "kind": "shallow donor"}], "formation_energy_with_fermi_level_at_valence_band_top_eV": {"+1": -0.06, "0": 0.75}, "formation_energy_with_fermi_level_in_mid_gap_eV": 0.35, "growth_for_these_energies": {"favours_the_defect": "most", "chemical_potentials_from_elements_at_0_K_eV": {"Sb": 0.0, "Pb": -0.76}, "in_equilibrium_with": ["elemental Sb", "solid Pb₅Sb₄S₁₁ from the Materials Project"]}}, "bader_charges": {"method": "Bader's partition of r²SCAN+rVV10's density in our DFT code, on VASP's structures and spins, in units of e. They are usually much smaller than formal charges.", "by_the_cell's_charge": {"+1": {"guest": 1.27, "atom_that_it_replaces": 1.06, "nearest_neighbours": [{"element": "S", "count": 3, "mean_charge": -0.99, "in_the_perfect_crystal": -1.06}]}}}, "second_code": {"method": "Our DFT code repeated the stable states in r²SCAN+rVV10 as single points on VASP's structures and spins, with its own PAW files and its own energies of the elements. It then searched each for a lower electronic state, with the spin free and the atoms held. The structures, the band edges, any change in a larger supercell and any hydrogen-like estimate are taken from the first calculation, so those aren't checked.", "formation_energy_from_the_elements_in_mid_gap": {"VASP_eV": 1.11, "dft_eV": 1.1, "difference_as_percent": -1.0}, "search_by_charge": {"+1": "It found no state more than 0.05 eV lower."}}}, "HSE06": {"method": {"name": "HSE06 supercell at one k-point, with the atoms relaxed from where r²SCAN+rVV10 left them after a search in PBEsol, and corrected for its size, with r²SCAN+rVV10's changes of energy in a larger supercell of 128 atoms at four k-points", "program": "Our DFT code, after the semilocal runs in VASP 6.6.1, with our own scripts for the search, the relaxations and the size correction", "known_error": "As it's run here, 19 levels of single donors were 0.10 eV from measured ones on average, or 32% of their mean depth. It gave no value for 1 more, which may be the harder ones. For impurities of all sorts it missed our pass mark in Ge, since it lacked over a fifth of the levels and it often mistook the change from one guest to another: 30 levels were 24% of the gap off on average, and mostly too high. The tests of the method as it's run here weren't blind: the calculation, and our rules for which values count, were refined after results on those cases had been seen, though nothing was fitted to them. With an earlier build of VASP, no larger supercell and the atoms held, a blind test missed our pass mark on 20 donors, whose depths were 0.13 eV from measured ones on average (59% of the mean depth)."}, "values": {"host_band_gap_eV": 0.8, "stable_charges": [1, 0], "further_charges_may_be_stable": true, "transition_levels": [{"charges": "+1/0", "rests_on": "a hydrogen-like model with r²SCAN's band mass", "above_valence_band_eV": 0.8, "below_conduction_band_eV": 0.0, "kind": "shallow donor"}]}}, "DD-RSH-CAM": {"method": {"name": "DD-RSH-CAM supercell at one k-point, with the atoms relaxed from where r²SCAN+rVV10 left them after a search in PBEsol, and corrected for its size, with r²SCAN+rVV10's changes of energy in a larger supercell of 128 atoms at four k-points", "program": "Our DFT code, after the semilocal runs in VASP 6.6.1, with our own scripts for the search, the relaxations and the size correction", "known_error": "As it's run here, 20 levels of single donors were 0.15 eV from measured ones on average, or 50% of their mean depth, and mostly too deep. For impurities of all sorts it missed our pass mark in Ge, since it lacked over a fifth of the levels and it often mistook the change from one guest to another: 30 levels were 23% of the gap off on average, and mostly too high. The tests of the method as it's run here weren't blind: the calculation, and our rules for which values count, were refined after results on those cases had been seen, though nothing was fitted to them. With an earlier build of VASP, no larger supercell and the atoms held, a blind test missed our pass mark on 17 donors, whose depths were 0.19 eV from measured ones on average (79% of the mean depth)."}, "values": {"host_band_gap_eV": 0.59, "stable_charges": [1, 0], "further_charges_may_be_stable": true, "transition_levels": [{"charges": "+1/0", "rests_on": "a hydrogen-like model with r²SCAN's band mass", "above_valence_band_eV": 0.59, "below_conduction_band_eV": 0.0, "kind": "shallow donor"}]}}}, "agreement": "The functionals r²SCAN+rVV10, HSE06 and DD-RSH-CAM agree that this defect can turn positive (a donor level), and that it is stable at a charge of +1 and 0. A level counts here however deep it is, and needn't dope the crystal. Further charges may be stable in each. The one level that can be compared is (+1/0): r²SCAN+rVV10, HSE06 and DD-RSH-CAM make it shallow by the same hydrogen-like model, and differ by under 1% of the gap. These results aren't independent: the hybrids start from r²SCAN+rVV10's structures and spins, or from each other's, and try no other charge, and r²SCAN+rVV10 takes HSE06's band edges.", "formation_energy_from_the_elements_in_mid_gap": {"about": "The guest comes from its element at 0 K, and any atom that it replaces returns to its own, so no compound limits their chemical potentials. The Fermi level is in the middle of HSE06's gap, and each method has its own lowest charge there. The elements have r²SCAN's structures and magnetic orders in each method, but for weak moments and moves worth under 0.05 eV, and any change that r²SCAN found in a larger supercell is added in each. Unless it's noted otherwise, the r²SCAN and rev-vdW-DF2 values are VASP's, shifted by our DFT code's difference from it on single points in r²SCAN. The HSE06 value comes from the same code and supercells as its levels, with no dispersion forces. The rev-vdW-DF2 value comes from single points in VASP on r²SCAN's structures and spins, at each charge within 0.5 eV of the lowest in r²SCAN. HSE06's and rev-vdW-DF2's formation energies haven't been checked against measurements.", "r²SCAN+rVV10": {"program": "VASP, shifted towards our DFT code", "charge": 1, "energy_eV": 1.1}, "HSE06": {"program": "our DFT code", "charge": 1, "energy_eV": 0.9, "by_charge_with_fermi_level_at_valence_band_top_eV": {"+1": 0.5}}, "rev-vdW-DF2": {"program": "VASP, shifted towards our DFT code", "charge": 1, "energy_eV": 0.96}, "agreement": {"on_the_sign": "they agree", "spread_eV": 0.2, "spread_as_percent_of_the_mean_size": 20}}, "explaining_quantities": {"about": "These are for the first supercell, and the charges that came out stable, except those whose energy is only an estimate. Each functional relaxes from the last one's structure, and stops once it's predicted to gain under 8 meV more (16 in r²SCAN, after its first step), so distances may be a few hundredths of an Å off its own minimum, or still the last one's. One k-point can split bonds that should be equal, by as much as 6% for a soft centre in a narrow gap, and so a splitting of that size doesn't show a real distortion. A guest's move off its site may be false too. Orbitals are Kohn–Sham ones at the supercell's one k-point, which misses the band edges, and count from that functional's own valence-band top with no correction for the cell's charge, so they aren't transition levels. The nearest atoms needn't all be bonded.", "host_band_edges_on_r²SCAN+rVV10's_structure_with_the_mean_potentials_aligned": {"r²SCAN+rVV10": {"valence_band_top_eV": 0.0, "conduction_band_bottom_eV": 0.6}, "HSE06": {"valence_band_top_eV": -0.15, "conduction_band_bottom_eV": 0.66}}, "host_static_permittivity_in_r²SCAN_principal_values": [217.1, 217.1, 217.1], "r²SCAN+rVV10": {"moments_and_shares": "within VASP's atomic spheres", "nearest_atoms_of_the_replaced_atom_Å": {"S": [2.97, 2.97, 2.97, 2.97, 2.97, 2.97]}, "by_charge": {"+1": {"nearest_atoms_Å": {"S": [2.54, 2.54, 2.57, 3.11, 3.17, 3.18]}, "guest_off_its_site_Å": 0.23, "largest_move_of_a_host_atom_Å": 0.32, "the_cell's_moment_μB": 0, "highest_filled_orbital": {"eV": -0.42, "percent_on_the_guest": 2}, "lowest_empty_orbital": {"eV": 0.88, "percent_on_the_guest": 7}}}}, "HSE06": {"moments_and_shares": "Hirshfeld's and Voronoi's, in our DFT code", "nearest_atoms_of_the_replaced_atom_Å": {"S": [2.97, 2.97, 2.97, 2.97, 2.97, 2.97]}, "by_charge": {"+1": {"nearest_atoms_Å": {"S": [2.51, 2.52, 2.53, 3.19, 3.24, 3.24]}, "guest_off_its_site_Å": 0.27, "largest_move_of_a_host_atom_Å": 0.34, "the_cell's_moment_μB": 0, "highest_filled_orbital": {"eV": -0.48, "percent_on_the_guest": 1}, "lowest_empty_orbital": {"eV": 1.14, "percent_on_the_guest": 5}}}}, "DD-RSH-CAM": {"moments_and_shares": "Hirshfeld's and Voronoi's, in our DFT code", "nearest_atoms_of_the_replaced_atom_Å": {"S": [2.97, 2.97, 2.97, 2.97, 2.97, 2.97]}, "by_charge": {"+1": {"nearest_atoms_Å": {"S": [2.52, 2.52, 2.53, 3.2, 3.24, 3.24]}, "guest_off_its_site_Å": 0.28, "largest_move_of_a_host_atom_Å": 0.35, "the_cell's_moment_μB": 0, "highest_filled_orbital": {"eV": -0.52, "percent_on_the_guest": 1}, "lowest_empty_orbital": {"eV": 0.95, "percent_on_the_guest": 5}}}}}, "structure": {"host": {"relaxed_in": "r²SCAN+rVV10", "relaxed_by": "our DFT code", "cell": {"a": 5.942}, "sites": [["Pb", "4a", 0, 0, 0], ["S", "4b", 0.5, 0.5, 0.5]], "starting_structure": "a measured one from the Crystallography Open Database"}, "defect_in_r²SCAN+rVV10": {"supercell_vectors_Å": [[8.913, 0.0, -8.913], [0.0, 8.913, -8.913], [8.913, 8.913, 0.0]], "the_16_nearest_atoms_from_the_guest_by_charge_Å": {"+1": [["S", 2.53, -0.07, -0.17], ["S", -0.17, -0.07, 2.54], ["S", -0.17, 2.56, -0.18], ["S", -0.19, -3.1, -0.18], ["S", -0.19, -0.09, -3.16], ["S", -3.17, -0.1, -0.18], ["Pb", 2.92, -0.08, 2.93], ["Pb", -0.1, 2.95, 2.91], ["Pb", 2.91, 2.96, -0.1], ["Pb", 2.87, -3.09, -0.1], ["Pb", -0.1, -3.09, 2.87], ["Pb", -3.1, -0.08, 2.87], ["Pb", -3.1, 2.87, -0.1], ["Pb", 2.87, -0.09, -3.11], ["Pb", -0.1, 2.87, -3.11], ["Pb", -3.04, -0.09, -3.04]]}}}, "notes": {"on all the methods": ["Charges from +3 to −1 were calculated, in a supercell of 54 atoms whose images lie 12.6 Å apart. There, at one mean-value k-point, away from Γ, VASP relaxed 30 defect structures with PBEsol, and then, with r²SCAN+rVV10, the best at each charge that the defect held. A relaxation stops, often at its first step in the second functional, once it is predicted to gain under 4 meV more in the first or 8 meV in the second (16 after its first step), and that gain is counted. One that runs out of steps may have up to 50 meV left. The size correction (after Kumagai and Oba) uses a static permittivity of over 200. Of the structures in PBEsol, 12 began from random distortions, at a charge of +1. Where PBEsol left other forms near the best there, the lowest few were relaxed in r²SCAN+rVV10 too. That stage, with its finds carried to nearby charges, lowered the first supercell's own state by 0.09 eV at +1. Its best at +3 was so far from stable in PBEsol that it was taken no further.", "At a charge of −1 the extra electrons spread widely from each of the search's usual starting structures that settled in PBEsol, whose conduction band lies too low. So three distorted starting structures were relaxed again at a k-point where that band lies 1.00 eV higher. None gave a settled structure with those electrons localised in the gap. A DX centre isn't ruled out.", "Only the nearest neighbours are listed, so longer bonds may be left out.", "Every value leaves out spin–orbit coupling, which in r²SCAN+rVV10 narrows the host's gap by 0.48 eV (82%).", "The host was relaxed with its symmetry kept. On a coarser k-mesh that both codes took, VASP's gap with the supercell's PAW files differs from our DFT code's in HSE06 by +0.011 eV (+1.4%), and in DD-RSH-CAM by +0.051 eV (+8.7%). The conduction-band bottom is set by our DFT code's gap, so depths below it from VASP's cells would change by as much against VASP's own.", "DD-RSH-CAM's share of exact exchange comes from the electronic permittivity in r²SCAN, and wasn't made self-consistent. Fitted to the screening in the random-phase approximation on r²SCAN's bands, its inverse range is 1.22 Å⁻¹.", "Spin–orbit coupling closes the host's gap in r²SCAN, or nearly does, and may invert its bands, so that gap's change may understate how far the edges move.", "The search can still miss a lower structure. In 91 settled defects of a random sample, twelve further random starting structures at each charge that they held lowered the least energy at some Fermi level by over 0.1 eV in 11, in r²SCAN's first supercell. The median of those falls was 0.4 eV (17% of the gap), and the largest 1.9 eV. Counting unstable charges too, 27 of 424 states fell by over 0.1 eV. This record's values include no such further random structures.", "At a charge of +1, the stage with random starts replaced the search's earlier state, for a gain of under 0.5 eV. That earlier state didn't go on to any larger supercell or hybrid, where it could be the lower. ", "To scale any error here, 0.1 eV is 12% of this crystal's gap in HSE06. The tests and other runs of ours that the methods' notes cite mostly used earlier builds of the programs."], "on r²SCAN+rVV10": ["Aligned by the mean electrostatic potential, HSE06's valence-band top lies 0.15 eV below r²SCAN+rVV10's, and its conduction-band bottom 0.06 eV above r²SCAN+rVV10's, whose gap is 0.60 eV with the supercell's settings. Unless it is said below, a deep level stays put while those edges move, so its depth changes by that edge's shift.", "With r²SCAN+rVV10, VASP also relaxed the states that are stable or nearly so in a larger supercell, of 128 atoms whose images lie 16.8 Å apart, and corrected them likewise. That changed their energies by +0.11 eV at +1. In that cell they and the perfect crystal were last relaxed with four k-points in place of one, which by itself changed their energies by up to 0.01 eV. The results include those changes, while the structures are the first cell's. Any other charge takes the change of the nearest one that was repeated. Counting from the valence-band top, the first cell alone gave (+1/0) shallow, under 0.01 eV from the conduction-band bottom by a hydrogen-like model. A still larger cell might move the formation energy by up to as much again, either way.", "The level (+1/0) is shallow: no deeper state of its electron was found by a search that began in PBEsol, and a hydrogen-like model with a calculated band mass of 0.19 free-electron masses binds it by under 0.01 eV.", "At a charge of +1, it has 4 S at 2.54 to 3.11 Å, where Pb had 6 S at 2.97 Å (of which 2 S are now 3.18 Å away).", "With the Fermi level less than 0.06 eV above the valence-band top its energy is below zero, so it would form until it had pushed the Fermi level back.", "The chemical potentials rest on energies at 0 K in r²SCAN+rVV10, by our DFT code, of the elements, the host and any competing phases, each relaxed within its symmetry and searched for lower magnetic states in small cells. Those phases were picked from lists of known and predicted crystals by earlier calculations and learned potentials' estimates, so one may have been missed. Unmeasured cells that seem to be only the host with a little of the guest weren't counted.", "The potentials depend on a compound of which our lists have no measured structure. If it isn't really so stable, the defect would usually cost less."], "on HSE06": ["Our DFT code then relaxed the perfect cell and two of the defect's structures in HSE06, on the same lattice but without dispersion forces. The perfect cell's atoms hardly moved. The valence-band top is the perfect cell's highest level, moved by HSE06's step from its k-point to the true top, and the gap of 0.8 eV is HSE06's by our DFT code.", "At each structure's end our DFT code searched for a lower electronic state, with the net spin free. The atoms were held in that search, so it can miss a state that is lower only once they have moved. For the states that count it found none more than 0.03 eV lower.", "With r²SCAN+rVV10, VASP also relaxed the states that are stable or nearly so in a larger supercell, of 128 atoms whose images lie 16.8 Å apart, and corrected them likewise. That changed their energies by +0.11 eV at +1. In that cell they and the perfect crystal were last relaxed with four k-points in place of one, which by itself changed their energies by up to 0.01 eV. HSE06 wasn't run in that cell, and its energies at those charges are given the same changes. Any other charge takes the change of the nearest one that was repeated.", "As the Fermi level rises through the gap, the defect's charge goes from +1 to 0. (+1/0) is shallow: no deeper state of its electron was found, and a hydrogen-like model with a calculated band mass of 0.19 free-electron masses binds it by under 0.01 eV. No negative state was found to be stable in the gap.", "Counting from the valence-band top, the study from r²SCAN+rVV10's energies, in the same gap, has (+1/0) shallow, under 0.01 eV from the conduction-band bottom by a hydrogen-like model.", "At a charge of +1, it has 3 S at 2.52 Å, where Pb had 6 S at 2.97 Å (of which 3 S are now 3.19 to 3.24 Å away), and lies 0.3 Å off the site.", "In HSE06 some of the charge is in a band at a charge of 0, so that state is left out.", "The defect's own relaxation in HSE06 gained 0.03 eV at +1.", "These further numbers aren't settled. A state at a charge of 0 isn't counted, since some of the charge is in a band. If it is counted, then by HSE06's own states, at +1 and 0, (+1/0) lies 0.19 eV inside the conduction band. The energy of so spread an electron depends on the cell. At its one k-point, the perfect crystal's lowest empty level lies 0.35 eV above the conduction-band bottom, and the electron gains up to 0.09 eV by exchange with itself.", "A shallow level's depth isn't the hybrid's own, since the model takes the mass and permittivity that the study in r²SCAN used."], "on DD-RSH-CAM": ["Our DFT code then relaxed the perfect cell and two of the defect's structures in DD-RSH-CAM, on the same lattice but without dispersion forces. The perfect cell's atoms hardly moved. The valence-band top is the perfect cell's highest level, moved by DD-RSH-CAM's step from its k-point to the true top, and the gap of 0.6 eV is DD-RSH-CAM's by our DFT code. DD-RSH-CAM's share of exact exchange falls from 100% at short range to 7% at long range, which is the inverse of the crystal's electronic permittivity, and is half way between at 0.4 Å.", "At each structure's end our DFT code searched for a lower electronic state, with the net spin free. The atoms were held in that search, so it can miss a state that is lower only once they have moved. For the states that count it found none more than 0.03 eV lower.", "With r²SCAN+rVV10, VASP also relaxed the states that are stable or nearly so in a larger supercell, of 128 atoms whose images lie 16.8 Å apart, and corrected them likewise. That changed their energies by +0.11 eV at +1. In that cell they and the perfect crystal were last relaxed with four k-points in place of one, which by itself changed their energies by up to 0.01 eV. DD-RSH-CAM wasn't run in that cell, and its energies at those charges are given the same changes. Any other charge takes the change of the nearest one that was repeated.", "As the Fermi level rises through the gap, the defect's charge goes from +1 to 0. (+1/0) is shallow: no deeper state of its electron was found, and a hydrogen-like model with a calculated band mass of 0.19 free-electron masses binds it by under 0.01 eV. No negative state was found to be stable in the gap.", "Counting from the valence-band top, the study from r²SCAN+rVV10's energies, in HSE06's gap of 0.8 eV, has (+1/0) shallow, under 0.01 eV from the conduction-band bottom by a hydrogen-like model.", "At a charge of +1, it has 3 S at 2.52 Å, where Pb had 6 S at 2.97 Å (of which 3 S are now 3.20 to 3.24 Å away), and lies 0.3 Å off the site.", "In DD-RSH-CAM some of the charge is in a band at a charge of 0, so that state is left out.", "The defect's own relaxation in DD-RSH-CAM gained 0.02 eV at +1.", "These further numbers aren't settled. A state at a charge of 0 isn't counted, since some of the charge is in a band. If it is counted, then by DD-RSH-CAM's own states, at +1 and 0, (+1/0) lies 0.20 eV inside the conduction band. The energy of so spread an electron depends on the cell. At its one k-point, the perfect crystal's lowest empty level lies 0.37 eV above the conduction-band bottom, and the electron gains up to 0.12 eV by exchange with itself.", "A shallow level's depth isn't the hybrid's own, since the model takes the mass and permittivity that the study in r²SCAN used."]}, "run_times": ["HSE06 single point, with a search for lower states, in our DFT code (54 atoms): 236 s on 8 vCPUs (AMD EPYC).", "HSE06 relaxation, with a search for lower states, in our DFT code, 3 runs (54 atoms): 85 to 572 s each on 8 vCPUs (AMD EPYC).", "HSE06 band edges of the host in our DFT code (2 atoms): 5 s on 16 vCPUs (AMD EPYC).", "DD-RSH-CAM single point, with a search for lower states, in our DFT code (54 atoms): 211 s on 8 vCPUs (AMD EPYC).", "DD-RSH-CAM relaxation, with a search for lower states, in our DFT code, 3 runs (54 atoms): 161 to 611 s each on 8 vCPUs (AMD EPYC, Intel Xeon).", "DD-RSH-CAM band edges of the host in our DFT code (2 atoms): 6 s on 16 vCPUs (AMD EPYC).", "HSE06 single point of a reference in our DFT code, 2 runs (1 to 2 atoms): 15 to 18 s each on 8 vCPUs (AMD EPYC).", "r²SCAN+rVV10 single point, with a search for lower states, in our DFT code, 2 runs (54 atoms): 29 to 50 s each on 8 vCPUs (AMD EPYC).", "r²SCAN+rVV10 single point of a reference in our DFT code, 2 runs (1 to 2 atoms): 2 to 6 s each on 8 vCPUs (AMD EPYC, Intel Xeon)."]}